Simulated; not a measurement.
{"formula": "Sr2LaMn2O7", "space_group": "I4mm", "property": "electric field gradients and quadrupole couplings", "method": {"name": "r²SCAN+U (U = 1.7 eV on Mn)", "program": "dft", "known_error": "In our tests on 74 crystals, none a known magnet or with a U, 83 quadrupole couplings lay typically 10% from the measured ones, but small ones can be far off, and in four salts with nearly degenerate d orbitals Fe's Mössbauer splittings were mostly 1.6 to 3 times too large."}, "notes": ["The gradients are those of the magnetic state, whose order, uneven filling of the orbitals or slight distortion can give a site a gradient or an asymmetry that the structure's symmetry forbids. An NQR line leaves out the hyperfine field of that order, which would split it.", "The remaining notes are on the crystal's structure and ground state.", "r²SCAN+U can choose the wrong magnetic order, or give one to a crystal that really has none."], "caution": "Some of these results are doubtful; see the notes after them.", "values": {"sites": null}, "structure": {"cell": {"a": 3.877, "c": 20.011}, "sites": [["Sr", "2a", 0, 0, 0], ["Sr", "2a", 0, 0, 0.1762], ["La", "2a", 0, 0, 0.3636], ["Mn", "2a", 0, 0, 0.5828], ["Mn", "2a", 0, 0, 0.7755], ["O", "2a", 0, 0, 0.4811], ["O", "2a", 0, 0, 0.6811], ["O", "2a", 0, 0, 0.8759], ["O", "4b", 0, 0.5, 0.0835], ["O", "4b", 0, 0.5, 0.2813]], "relaxed_in": "r²SCAN+U (U = 1.7 eV on Mn)", "starting_structure": "a calculated one from the Materials Project"}, "ground_state": {"method": "r²SCAN+U", "program": "dft", "energy_above_hull_meV_per_atom": 21, "magnetic_order": "ferromagnetic", "kind_of_order_is_decided_in_this_method": false}, "notes_on_the_results": {"notes": ["The gradients are for atoms at rest. Vzz is the tensor's principal value of largest size, in 10²¹ V/m², and η its asymmetry. C_Q is the size of eQVzz/h, for ⁵⁵Mn, which has spin 5/2 and Q = +330 mb (Stone, IAEA, INDC(NDS)-0833, 2021). A site's number counts its element's sites in the structure's order. None is given as a value, since a gradient at Mn didn't settle.", "At Mn1, Vzz = +2.54 along c (towards a neighbouring O) and η = 0.17, so ⁵⁵Mn has C_Q = 20.3 MHz and its highest NQR line at 6.06 MHz. A coarser mesh of k-points changes it by 13%.", "The gradient at Mn2 didn't settle, since its Vzz of about +0.83 changes by 0.42 on a coarser mesh of k-points.", "By Löwdin's projections, Mn1's d orbitals hold 5.02 electrons, and dxy + dx²−y² − (dxz + dyz)/2 − dz² is +0.03, with z along the axis of Vzz. These counts move charge from anions to cations, so they compare only between sites with like neighbours, and to about 0.03 electron. A positive imbalance makes Vzz more positive, but uneven p orbitals, which aren't counted, often outweigh it.", "Vzz at other sites: Sr1 −3.79, Sr2 +2.30, La −13.1, O1 +4.60, O2 +10.7, O3 +3.27, O4 +10.7, O5 +8.59.", "At another element's site that isn't called unsure, a coarser mesh of k-points may change the gradient by up to a quarter, or by 0.04 × 10²¹ V/m² where it is small.", "The remaining notes are on the crystal's structure and ground state.", "The crystal's relaxation began in space group Cm with 24 atoms in the primitive cell, and ended within 0.03 Å of the higher symmetry of space group I4mm.", "The crystal lies 21 meV per atom above another structure of this formula, one from the Materials Project in space group I4/mmm.", "The magnetic order is undecided, since the lowest states are too close to rank with confidence.", "The electrons with a U may settle in several states, and this is the lowest that a search found in this cell.", "The crystal comes out as a metal with its U, which suits insulators: a U favours moments, and an order of charges or orbitals that would open a gap can be missed."]}, "run_times": {"this_property": ["r²SCAN+U single point with electric field gradients, 2 runs (24 atoms, spin-polarised): 4.0 min (360 k-points) and 6.5 min (756 k-points) on 16 vCPUs (Intel Xeon).", "r²SCAN+U single point (24 atoms, 400 k-points, spin-polarised): 5.3 min on 16 vCPUs (Intel Xeon).", "Together these used 4.2 vCPU-hours."]}}